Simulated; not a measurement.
{"formula": "TiMo3N4", "space_group": "Pm-3m", "property": "surface energy and work function", "of": {"face": "(1 1 0)", "termination": "half a plane of Mo2N2, with TiMoN2 at 1.53 Å beneath it as cut"}, "method": {"name": "r²SCAN on a slab", "program": "dft", "known_error": "In our r²SCAN tests on four faces of Fe and Ni, work functions were 0.25 to 1.0 eV too low, and Fe's mean surface energy matched measurement; other magnets' are untested."}, "notes": ["Those differ slightly, which adds to the error of any difference between the runs, and can by itself fail a check.", "The slab was started in the crystal's magnetic order, and no other was tried at the face.", "The surface stress is rough: in our test on one face of a metal, it went from 0.8 to 1.9 N/m with the mesh and the thickness.", "The moments are sizes, for each element's outermost atoms, however deep those lie. Each is within a sphere whose radius is about 0.4 of its atom's shortest bond, so a change in that bond at the face changes the value by that alone.", "The cut leaves half of one plane on each side, and a face that ends in a whole plane can have very different values.", "The cut breaks 30.3 Mo–Mo (3.05 to 3.06 Å), 22.7 Mo–N (2.16 Å), 22.7 Ti–Mo (3.05 to 3.06 Å) and 7.6 Ti–N (2.16 Å) bonds per nm², for the two new faces together.", "The slab is bare and stoichiometric. A learned potential (PET-OMat) chose its cut and starting positions, from which r²SCAN relaxed it, with its middle held. A reconstruction may have been missed, and no other thickness was tried."], "caution": "Some of these results are doubtful; see the notes after them.", "structure": {"cell": {"a": 4.32}, "sites": [["Ti", "1a", 0, 0, 0], ["Mo", "3c", 0, 0.5, 0.5], ["N", "1b", 0.5, 0.5, 0.5], ["N", "3d", 0.5, 0, 0]], "relaxed_in": "r²SCAN", "starting_structure": "an ordered model of a disordered alloy, made by putting other elements into a structure from the Materials Project or the Crystallography Open Database and relaxing it with the learned potential PET-OMat", "slab": {"atoms": 32, "thickness_A": 12.2, "surface_cell": {"a": 4.32, "b": 6.11, "gamma": 90.0}}}, "values": {"surface_energy_J_per_m2": null, "work_function_eV": 3.85, "tensile_surface_stress_averaged_over_directions_N_per_m": 4.5, "outer_atoms_move_out_from_slab_middle_A": {"Mo": -0.39, "N": -0.17}, "moment_within_spheres_of_topmost_atoms_μB": {"Mo": 0.03}, "their_moment_within_spheres_in_the_crystal_μB": {"Mo": 0.6}}, "ground_state": {"method": "r²SCAN", "program": "dft", "energy_above_hull_meV_per_atom": 311, "magnetic_order": "ferrimagnetic"}, "notes_on_the_results": {"notes": ["Relaxed in a learned potential, the crystal would itself distort in this face's cell. That may have lowered the surface energy by up to 0.87 J/m², so it isn't given as a value. The slab's free planes may have distorted too, so its other values are less sure.", "The remaining notes are on the crystal's structure and ground state.", "Only some starts reach its moments, and DFT often gives such a metal moments that the real one lacks, so this one's may not be real."]}, "run_times": {"this_property": ["The learned potential PET-OMat, first guess at the structure, which DFT may not use (8 atoms): 9 s on 4 vCPUs (Intel Xeon).", "The learned potential PET-OMat, screening and relaxations of candidate slabs, 3 runs (at most 96 atoms): from 57 s (1 face) to 2.2 min (7 faces) on 16 vCPUs, summing to 4.5 min.", "r²SCAN relaxation in a fixed cell, 4 runs (spin-polarised, cell with vacuum): from 58 s (24 atoms, 81 k-points, 6 steps) to 4.5 min (48 atoms, 36 k-points, 10 steps) on 16 vCPUs (AMD EPYC), summing to 12 min.", "r²SCAN single point, 7 runs (spin-polarised): from 15 s (8 atoms, 2,704 k-points) to 4.3 min (48 atoms, 78 k-points, cell with vacuum) on 16 vCPUs (AMD EPYC), summing to 14 min.", "r²SCAN relaxation in a fixed cell, with its SCF unconverged (48 atoms, 36 k-points, spin-polarised, cell with vacuum, 2 steps): 44 min on 16 vCPUs (AMD EPYC).", "r²SCAN relaxation in a fixed cell (48 atoms, 36 k-points, spin-polarised, cell with vacuum, 10 steps): 89 min on 32 vCPUs (Intel Xeon).", "Together these used 67 vCPU-hours.", "These runs were for 4 cuts of its faces together."]}}